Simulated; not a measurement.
{"material": "amorphous Y₀.₈Hf₀.₂O₀.₉₇N₀.₄₂ on GaN", "family": "amorphous insulators on GaN and silicon carbide", "design": {"channel": "GaN", "host": "Y", "guest": "Hf", "share": 0.2, "nitrogen": 0.3}, "what": "one cell of amorphous Y₀.₈Hf₀.₂O₀.₉₇N₀.₄₂", "formula": "Hf8Y33N17O40", "method": "Quenched from the melt with the learned potential PET-MAD, which also gave the vibrations, and relaxed with its cell in r²SCAN (our DFT code). The gap with vibrations is from one snapshot, so its difference from the gap at rest is noisy. A gap is at Γ. It passes over one filled level for every 20 anions, and up to as many empty ones that are spread over fewer than ten atoms. The optical permittivity is from r²SCAN in VASP.", "check_against_measurements": {"summary": "Barriers for holes were compared with 18 photoemission values from three groups, mostly of simple oxides on GaN. A change of insulator within one group's values was 0.63 eV off, against 1.03 eV for predicting no change, but among the metal oxides alone it was hardly better than predicting no change. Barriers for electrons failed the same check (1.6 eV off, no better than no change), and oxynitrides, the interface's own dipole and the other properties are unchecked.", "properties": {"barrier for holes": {"bar": "missed, with an error in a change of 0.63 eV, where 0.5 was allowed and predicting no change gives 1.03", "least_change_taken_as_resolved": "0.65 eV"}}, "failed": {"barrier for electrons": "an error in a change of 1.63 eV, against a bar of 0.50 and 1.60 for predicting no change"}}, "known_limit": "Against 12 measured cases on GaN and SiC, ten of this method's conduction edges were within about 0.8 eV, as often high as low. MgO's was about 3 eV too low, and that of an oxide of Al and Ti 1.5 eV too high. So a change in the barrier for electrons between insulators was no better than predicting none.", "caveats": ["By our own rule, a cell is partly crystallised if its cations' strongest Bragg peak is over half a perfect crystal's. Glassy ones have 0.15 to 0.4 of it, and some lie between.", "The hybrid's gaps of these glasses can miss those of real films by about 2 eV either way. Silica's is 9.9 eV against a measured 8.9 (Afanas'ev and Stesmans, 2000), and MgO's barriers on GaN are 2.3 eV for holes and 0.1 for electrons, against a measured 1.2 and 2.8 (Supardan and colleagues, 2019)."], "quench_ps": 13.8, "partly_crystallised": false, "density_g_cm3": 5.765, "optical_permittivity_zz": 4.541, "gap_ev": {"r2scan": 2.808, "hse06": 3.534, "dielectric_dependent_pbe0": 4.033, "dielectric_dependent_pbe0_with_vibrations": 3.921}, "cations": {"Hf": {"anions_around": 5.25, "median_bond_angstrom": 2.098}, "Y": {"anions_around": 5.727, "median_bond_angstrom": 2.293}}, "largest_force_left_ev_angstrom": 0.052, "structure_from_learned_potential": {"lattice_angstrom": [[11.475, 0.0, 0.0], [0.0, 11.475, 0.0], [0.0, 0.0, 11.475]], "sites_fractional": [["O", 0.57, 0.2167, 0.5898], ["Y", 0.9583, 0.4054, 0.076], ["Hf", 0.3973, 0.2967, 0.1713], ["N", 0.3822, 0.6658, 0.8099], ["Y", 0.58, 0.6173, 0.5177], ["Y", 0.7881, 0.0358, 0.4068], ["O", 0.8679, 0.1864, 0.511], ["O", 0.1934, 0.8922, 0.5344], ["Y", 0.8158, 0.8014, 0.6394], ["O", 0.1098, 0.5227, 0.0514], ["O", 0.3059, 0.1514, 0.27], ["O", 0.3881, 0.0176, 0.5119], ["N", 0.1468, 0.512, 0.689], ["N", 0.7164, 0.6222, 0.6613], ["Y", 0.9124, 0.0456, 0.1329], ["Y", 0.6926, 0.5399, 0.2581], ["O", 0.3099, 0.3869, 0.31], ["O", 0.0237, 0.4013, 0.4744], ["O", 0.7896, 0.1557, 0.2523], ["Hf", 0.7757, 0.9799, 0.8473], ["Y", 0.4798, 0.0704, 0.9284], ["Y", 0.1331, 0.5632, 0.4661], ["N", 0.8871, 0.9215, 0.9791], ["N", 0.05, 0.3519, 0.8859], ["O", 0.1004, 0.1698, 0.7301], ["Y", 0.75, 0.2369, 0.6581], ["O", 0.9506, 0.7036, 0.1757], ["O", 0.5356, 0.245, 0.2828], ["O", 0.5139, 0.9556, 0.1867], ["Y", 0.3696, 0.5737, 0.2546], ["N", 0.3722, 0.4265, 0.8397], ["Y", 0.2455, 0.2855, 0.8831], ["O", 0.8634, 0.3997, 0.6878], ["Y", 0.0667, 0.558, 0.873], ["N", 0.9845, 0.68, 0.52], ["O", 0.4915, 0.9187, 0.8056], ["O", 0.5058, 0.2193, 0.0528], ["Y", 0.2115, 0.0707, 0.1147], ["Hf", 0.9863, 0.1903, 0.8948], ["O", 0.2799, 0.6619, 0.5572], ["Y", 0.6318, 0.8323, 0.2791], ["Y", 0.1163, 0.7724, 0.6518], ["Hf", 0.0439, 0.9089, 0.8872], ["O", 0.3451, 0.9616, 0.0221], ["Y", 0.3676, 0.8171, 0.4851], ["Y", 0.5449, 0.3527, 0.4432], ["O", 0.204, 0.9233, 0.7703], ["Y", 0.1592, 0.269, 0.341], ["O", 0.739, 0.6859, 0.399], ["O", 0.5933, 0.5901, 0.9116], ["Y", 0.5598, 0.9969, 0.6104], ["Y", 0.5656, 0.7422, 0.7797], ["O", 0.6905, 0.6963, 0.1486], ["N", 0.0835, 0.068, 0.9739], ["N", 0.3806, 0.1746, 0.777], ["N", 0.1143, 0.7513, 0.9267], ["Y", 0.6883, 0.229, 0.1041], ["Y", 0.8252, 0.734, 0.0238], ["O", 0.6721, 0.0746, 0.949], ["Y", 0.1266, 0.9852, 0.3847], ["N", 0.9659, 0.8826, 0.7285], ["O", 0.1909, 0.6279, 0.3], ["Y", 0.3068, 0.8198, 0.8943], ["O", 0.4393, 0.4585, 0.1104], ["Hf", 0.4296, 0.5586, 0.9563], ["O", 0.8185, 0.9119, 0.2565], ["Y", 0.9675, 0.0517, 0.6247], ["Hf", 0.3775, 0.8422, 0.1704], ["Y", 0.2583, 0.0678, 0.6534], ["Hf", 0.4824, 0.3204, 0.7289], ["Y", 0.1333, 0.689, 0.1252], ["Y", 0.867, 0.309, 0.3503], ["N", 0.4605, 0.4547, 0.6027], ["O", 0.8759, 0.2175, 0.0298], ["N", 0.7305, 0.4223, 0.4327], ["Y", 0.0466, 0.3469, 0.6614], ["Y", 0.9097, 0.7651, 0.3486], ["O", 0.524, 0.7862, 0.5931], ["N", 0.75, 0.992, 0.6525], ["Y", 0.8491, 0.5293, 0.5435], ["N", 0.442, 0.7583, 0.3164], ["N", 0.6146, 0.9703, 0.4222], ["O", 0.2191, 0.8945, 0.2282], ["O", 0.1393, 0.1397, 0.495], ["Hf", 0.3267, 0.543, 0.6947], ["O", 0.7754, 0.3968, 0.1645], ["O", 0.5287, 0.5225, 0.3496], ["O", 0.0622, 0.0946, 0.2429], ["O", 0.8785, 0.5616, 0.9373], ["Y", 0.7384, 0.5018, 0.8157], ["O", 0.8665, 0.1369, 0.7791], ["O", 0.9517, 0.9356, 0.4581], ["Y", 0.4731, 0.0695, 0.3383], ["O", 0.2666, 0.2495, 0.0638], ["O", 0.0186, 0.3423, 0.2398], ["N", 0.3522, 0.6954, 0.07], ["O", 0.6432, 0.3334, 0.7947], ["O", 0.7363, 0.8074, 0.8364]]}, "structure_after_r2scan": {"lattice_angstrom": [[11.653, -0.026, 0.322], [-0.026, 11.484, 0.016], [0.322, 0.016, 11.288]], "sites_fractional": [["O", 0.5749, 0.2178, 0.5923], ["Y", 0.9531, 0.4021, 0.07], ["Hf", 0.3935, 0.2967, 0.1749], ["N", 0.3846, 0.6675, 0.8068], ["Y", 0.5923, 0.6148, 0.5201], ["Y", 0.7869, 0.0285, 0.4131], ["O", 0.8658, 0.186, 0.5066], ["O", 0.1979, 0.9009, 0.5324], ["Y", 0.825, 0.7988, 0.6432], ["O", 0.1128, 0.5144, 0.0386], ["O", 0.3039, 0.1467, 0.2737], ["O", 0.393, 0.0209, 0.5193], ["N", 0.1564, 0.4956, 0.686], ["N", 0.7211, 0.62, 0.6643], ["Y", 0.9145, 0.0481, 0.1366], ["Y", 0.7009, 0.5443, 0.2546], ["O", 0.305, 0.3883, 0.3167], ["O", 0.0281, 0.4023, 0.4721], ["O", 0.7816, 0.1511, 0.2566], ["Hf", 0.7785, 0.9789, 0.8475], ["Y", 0.4793, 0.0725, 0.9293], ["Y", 0.1367, 0.5626, 0.4719], ["N", 0.8852, 0.9269, 0.9797], ["N", 0.0435, 0.3469, 0.8838], ["O", 0.0935, 0.161, 0.7296], ["Y", 0.7495, 0.2375, 0.6615], ["O", 0.9506, 0.6899, 0.1757], ["O", 0.5324, 0.2476, 0.2819], ["O", 0.5137, 0.957, 0.1803], ["Y", 0.3739, 0.5755, 0.2606], ["N", 0.3702, 0.4298, 0.8411], ["Y", 0.2398, 0.2961, 0.8907], ["O", 0.8647, 0.3971, 0.6899], ["Y", 0.0631, 0.5558, 0.8647], ["N", 0.985, 0.6797, 0.5276], ["O", 0.4921, 0.9196, 0.8042], ["O", 0.5043, 0.2202, 0.053], ["Y", 0.2096, 0.073, 0.1139], ["Hf", 0.9847, 0.1842, 0.8915], ["O", 0.2776, 0.667, 0.5604], ["Y", 0.6307, 0.8364, 0.2726], ["Y", 0.1181, 0.7803, 0.649], ["Hf", 0.0461, 0.9105, 0.8875], ["O", 0.3442, 0.9628, 0.0213], ["Y", 0.3752, 0.8201, 0.4924], ["Y", 0.5503, 0.3539, 0.4432], ["O", 0.2073, 0.9219, 0.7703], ["Y", 0.1489, 0.2749, 0.3384], ["O", 0.7429, 0.6875, 0.3949], ["O", 0.5875, 0.5902, 0.9112], ["Y", 0.5611, 0.9973, 0.6127], ["Y", 0.5695, 0.7433, 0.7815], ["O", 0.6927, 0.6987, 0.1429], ["N", 0.0821, 0.0687, 0.9782], ["N", 0.3754, 0.1799, 0.7819], ["N", 0.1085, 0.7494, 0.925], ["Y", 0.6835, 0.2238, 0.1074], ["Y", 0.8357, 0.7359, 0.0229], ["O", 0.668, 0.0727, 0.9448], ["Y", 0.1329, 0.9908, 0.3827], ["N", 0.969, 0.8897, 0.7295], ["O", 0.1917, 0.6226, 0.2981], ["Y", 0.3071, 0.8208, 0.8921], ["O", 0.4317, 0.4596, 0.1106], ["Hf", 0.4249, 0.5599, 0.9558], ["O", 0.8228, 0.9075, 0.258], ["Y", 0.9672, 0.0552, 0.6167], ["Hf", 0.3746, 0.8448, 0.1699], ["Y", 0.2572, 0.0722, 0.6564], ["Hf", 0.4826, 0.3224, 0.7331], ["Y", 0.136, 0.6753, 0.1218], ["Y", 0.8592, 0.3036, 0.3453], ["N", 0.4645, 0.455, 0.602], ["O", 0.8709, 0.2127, 0.031], ["N", 0.7319, 0.4259, 0.4347], ["Y", 0.0484, 0.3391, 0.6578], ["Y", 0.9133, 0.7646, 0.3478], ["O", 0.5293, 0.7815, 0.5922], ["N", 0.7512, 0.9875, 0.6466], ["Y", 0.8539, 0.5238, 0.5442], ["N", 0.4383, 0.7642, 0.3153], ["N", 0.6113, 0.9713, 0.4182], ["O", 0.2159, 0.8962, 0.227], ["O", 0.1341, 0.1476, 0.4967], ["Hf", 0.3303, 0.5433, 0.693], ["O", 0.7704, 0.3917, 0.1622], ["O", 0.5355, 0.5261, 0.3475], ["O", 0.0593, 0.0999, 0.247], ["O", 0.8782, 0.5604, 0.9351], ["Y", 0.7363, 0.5009, 0.822], ["O", 0.8642, 0.1373, 0.7772], ["O", 0.9561, 0.9338, 0.4548], ["Y", 0.4732, 0.0707, 0.3378], ["O", 0.2627, 0.2548, 0.0721], ["O", 0.0107, 0.3436, 0.2352], ["N", 0.3481, 0.6982, 0.0701], ["O", 0.6382, 0.3353, 0.7988], ["O", 0.7398, 0.8059, 0.8383]]}, "run_times": ["r²SCAN and HSE06 on the channel's crystal in our DFT code (4 atoms): 11 s on 16 vCPUs (Intel Xeon).", "melt, quench and vibrations of the glass with PET-MAD, 6 runs (98 atoms): 739 to 2,068 s each on 4 vCPUs (AMD EPYC, Intel Xeon).", "r²SCAN relaxation of the glass in our DFT code, 6 runs (98 atoms): 296 to 1,064 s each on 16 vCPUs (AMD EPYC, Intel Xeon).", "levels of the glass in our DFT code, once with HSE06 and twice with dielectric-dependent PBE0, 6 runs (98 atoms): 230 to 785 s each on 16 vCPUs (AMD EPYC, Intel Xeon).", "melt and quench of the insulator on the channel with PET-MAD, 10 runs (283 atoms): 484 to 1,239 s each on 16 vCPUs (AMD EPYC, Intel Xeon).", "r²SCAN relaxation of the stack in our DFT code, 10 runs (373 atoms): 462 to 1,413 s each on 16 vCPUs (Intel Xeon)."]}